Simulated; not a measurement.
{"formula": "NiSnTaO6", "space_group": "P4_2nm", "property": "band gap and magnetic moments under pressure", "method": {"name": "r²SCAN+U (U = 2.4 eV on Ni), from cells of slightly less and more volume with the shape and atoms relaxed, at 0 K", "program": "dft", "known_error": "In our tests of r²SCAN on nine mostly stiff crystals without moments, the gap's dE/d ln V was on average 1.0 eV from the measured one and its dE/dP 7 meV per GPa, though a soft crystal's error per GPa can be many times that, and those tests say nothing of a magnet's slopes."}, "notes": ["The slopes leave out spin–orbit coupling, which can change them.", "The remaining notes are on the crystal's structure and ground state.", "In our tests on oxides, the gap in r²SCAN with a U missed measured ones by 0.5 eV on average, and was about as often too wide as too narrow.", "r²SCAN+U can choose the wrong magnetic order, or give one to a crystal that really has none."], "caution": "Some of these results are doubtful; see the notes after them.", "values": {"gap_slope_with_pressure_meV_per_GPa": 7.1, "gap_slope_with_log_volume_eV": -1.37, "least_direct_gap_slope_with_log_volume_eV": -0.93, "log_moment_slope_with_log_volume": 2.32, "hydrostatic_bulk_modulus_GPa": 192}, "structure": {"cell": {"a": 4.704, "c": 9.103}, "sites": [["Ni", "2a", 0, 0, 0], ["Sn", "2a", 0, 0, 0.3329], ["Ta", "2a", 0, 0, 0.6646], ["O", "4c", 0.1877, 0.1877, 0.8354], ["O", "4c", 0.1951, 0.1951, 0.1599], ["O", "4c", 0.1965, 0.1965, 0.5067]], "relaxed_in": "r²SCAN+U (U = 2.4 eV on Ni)", "starting_structure": "a calculated one from the Alexandria database"}, "ground_state": {"method": "r²SCAN+U", "program": "dft", "energy_above_hull_meV_per_atom": 105, "band_gap_eV": 0.26, "band_gap_with_spin_orbit_eV": 0.26, "magnetic_order": "ferromagnetic"}, "notes_on_the_results": {"notes": ["With 1% less and more volume (steps of 0.01 in ln V), and the shape and atoms relaxed, in the same magnetic order, the pressure changes by +1.98 and −1.87 GPa, which is a bulk modulus of 192 GPa. Each 1% of volume changes a by 0.39% and c by 0.22%.", "The r²SCAN+U gap changes by +13 meV when squeezed and by −15 meV when stretched, so dE/d ln V is −1.37 eV and dE/dP is 7.1 meV per GPa.", "The least direct gap changes by +8 meV when squeezed and by −10 meV when stretched, so its dE/d ln V is −0.93 eV and its dE/dP is 4.8 meV per GPa.", "The integral of the spin density's size, which is 0.18 μB per atom, changes by −2.25% when squeezed and by +2.39% when stretched, so d ln m/d ln V is 2.32. The net moment doesn't change.", "Its elastic constants didn't settle whether the structure is mechanically stable, and these results are for it with its symmetry kept.", "A slope of under 1 eV in the volume is within the method's error, so even its sign is unsure."]}, "run_times": {"this_property": ["r²SCAN+U relaxation in a fixed cell, 7 runs (18 atoms, 192 k-points, spin-polarised): from 20 s (2 steps) to 38 s (4 steps) on 16 vCPUs (AMD EPYC), summing to 3.5 min.", "r²SCAN+U single point with band energies, 3 runs (18 atoms, 192 k-points, spin-polarised): from 25 s to 32 s (both of those: bands at 68 k-points) on 16 vCPUs (AMD EPYC), summing to 87 s.", "Together these used 79 vCPU-minutes."]}}